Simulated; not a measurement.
{"formula": "KH4F5", "space_group": "I4_1/a", "property": "point defect", "of": {"defect": "interstitial Cu"}, "method": {"name": "r²SCAN supercell at one k-point, searched from several starting structures in PBEsol, corrected for its size, and set against HSE06's band edges", "program": "VASP 6.6.1, with our DFT code for the band edges and the permittivity, and pydefect 0.10.1 for the correction", "known_error": "Twenty-nine levels of Ti to Cu, nearly all in tetrahedral semiconductors, were 0.2 eV from measured ones on average, but both in gaps of over 3.5 eV were 0.8 too high; formation energies were 0.5 eV off for Schottky and Frenkel pairs, nearly all in halides, and a like calculation of neutral oxygen vacancies was 0.8 eV off."}, "notes": ["Charges from +3 to −1 were calculated, in a supercell of 100 atoms whose images lie 11.7 Å apart. There, at one mean-value k-point, away from Γ, VASP relaxed twelve defect structures with PBEsol, and then, with r²SCAN, the best at each charge that the defect held. A relaxation stops, often at its first step in the second functional, once it is predicted to gain under 4 meV more in the first or 8 meV in the second, and that gain is counted. One that runs out of steps may have up to 50 meV left. The size correction (after Kumagai and Oba) uses a static permittivity of 3.5 to 3.9 by axis.", "Each charge's spin was chosen at a k-point that splits degenerate levels, and in PBEsol unless another came close there, so a higher one may be the true one. Only its likeliest places were calculated, so a lower one may have been missed. Only the nearest neighbours are listed, so longer bonds may be left out.", "The remaining notes are on the crystal's structure and ground state.", "The gap of a halide in r²SCAN is typically 25 to 35% too narrow, by our tests."], "caution": "Some of these results are doubtful; see the notes after them.", "structure": {"origin_choice": 2, "cell": {"a": 6.215, "c": 12.791}, "sites": [["K", "4a", 0, 0.25, 0.125], ["H", "16f", 0.1218, 0.0961, 0.6885], ["F", "4b", 0, 0.25, 0.625], ["F", "16f", 0.2045, 0.4927, 0.2714]], "relaxed_in": "r²SCAN", "starting_structure": "a measured one from the Crystallography Open Database"}, "values": {"stable_charges": null, "transition_levels": null, "formation_energy_with_fermi_level_at_valence_band_top_eV": null, "formation_energy_with_fermi_level_in_mid_gap_eV": null}, "ground_state": {"method": "r²SCAN", "program": "our DFT code", "energy_above_hull_meV_per_atom": 0, "magnetic_order": "none"}, "notes_on_the_results": {"notes": ["The band edges are HSE06's, by our DFT code, 9.9 eV apart. Aligned by the mean electrostatic potential, HSE06's valence-band top lies 1.17 eV below r²SCAN's, and its conduction-band bottom 0.29 eV above r²SCAN's, whose gap is 8.48 eV with the supercell's settings. Unless it is said below, a deep level stays put while those edges move, so its depth changes by that edge's shift.", "The defect's levels aren't settled, since at a charge of +3 a run didn't finish or didn't settle.", "The study goes on without counting those runs of the defect, so none of the numbers below is settled. That leaves no calculated state at a charge of +3, though one there may be stable. It may lie far lower, so any formation energy below may be far too high, and any charge beyond those that were calculated is a guess. As the Fermi level rises through the gap, the defect's charge goes from +2 to +1, then 0, then −1. (+2/+1) lies 3.34 eV above the valence-band top and 6.61 eV below the conduction-band bottom. (+1/0) lies 7.51 eV above the valence-band top and 2.44 eV below the conduction-band bottom. (0/−1) lies 7.67 eV above the valence-band top and 2.28 eV below the conduction-band bottom.", "At a charge of +1, it has 3 F at 1.98 to 2.35 Å and 1 H at 2.36 Å, and one F atom has moved 0.7 Å towards it. At a charge of 0, with one unpaired electron and 57% of the atoms' spin on one Cu, it has 1 H at 1.85 Å, and 3 F atoms have moved 0.7 to 0.8 Å off their sites. At a charge of +2, with one unpaired electron and 78% of the atoms' spin on one Cu, it has 4 F at 1.90 to 1.99 Å, and 2 F atoms have moved 0.8 to 0.9 Å towards it. At a charge of −1, it has 1 H at 1.76 Å, and 3 F atoms have moved 1.2 Å off their sites.", "Formation energy, not settled: 1.75 eV with the Fermi level in mid-gap (−6.56 eV at the valence-band top and 2.01 eV at the conduction-band bottom), under the conditions of growth that favour the defect most, with a chemical potential, counted from the element at 0 K, of −0.19 eV for Cu, in equilibrium with H₂ gas at 1000 K and 1 bar, solid KH₃F₄ from the Materials Project and solid CuF₂ from the Materials Project. Where the energy is below zero, the defect would form until it had moved the Fermi level.", "At a charge of +2 the defect can capture an electron from the conduction-band bottom, which frees 6.61 eV. Its luminescence isn't settled, since its levels aren't, so these numbers are only for information. The atoms then move, by 6.0 amu^½ Å in mass-weighted distance, and give 2.34 eV to phonons, so the emission peaks at 4.27 eV. Of that relaxation, 0.65 eV is the correction for the cell's size, mostly for the ions' polarisation beyond it. The motion and its forces are only those within the cell. By the forces that set off that motion, the phonons' mean energy is 115 meV, and so the Huang–Rhys factor is 20. That makes the band 1.22 eV wide at half its height in the cold, and 1.24 eV at 300 K. The two states' parabolas cross 1.9 eV up, which is the classical barrier to capture without light. Any error in HSE06's gap passes into these energies.", "At a charge of +3 at least one starting structure didn't settle, or rearranged the whole cell, and is left out. Where Cu has a partly filled d or f shell, its levels are less sure, since r²SCAN misplaces such a shell.", "The remaining notes are on the crystal's structure and ground state.", "Its volume ends 8% smaller than in the measured structure from which it began, which is beyond the usual error."]}, "run_times": {"this_property": ["Our DFT code, r²SCAN single point, 2 runs (20 atoms): 7 s (36 k-points) and 15 s (144 k-points) on 4 vCPUs (AMD EPYC).", "Our DFT code, HSE06 single point with band energies (20 atoms, 3×3×3 k-mesh, bands at 1 k-point): 23 s on 16 vCPUs (AMD EPYC).", "Our DFT code, r²SCAN single point with band energies (20 atoms, 75 k-points, bands at 4 k-points): 7 s on 4 vCPUs (AMD EPYC).", "Our DFT code, r²SCAN DFPT Γ-point phonons, permittivity and Born charges with their ground state (20 atoms, 36 k-points, further k-points of its own for the field's response): 20 s on 16 vCPUs (AMD EPYC).", "pydefect, finite-size charge corrections, 12 runs: 2 to 3 s each on 4 vCPUs (AMD EPYC), summing to 30 s.", "Its runs, timed or not, include those on the perfect crystal, and any on an element, but not those behind its hull of competing phases."]}}